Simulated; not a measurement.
{"formula": "NaTlSiO4", "space_group": "Pnma", "property": "spin–orbit splittings at the band edges", "method": {"name": "r²SCAN with spin–orbit coupling", "program": "dft", "known_error": "In our tests on 11 semiconductors with no atom heavier than tellurium, r²SCAN's split-off energies were typically 5% under the measured ones (in Carrier and Wei, arXiv:cond-mat/0403409), while its gaps are usually too narrow, and its spin splittings have had only one test against measurement (Sakano et al., arXiv:1205.3005)."}, "notes": ["The bands, and so the gap, were made self-consistent with spin–orbit coupling, with no atom moved.", "The crystal has an inversion, which with time reversal keeps every level twofold, so no band's spins are split.", "Coordinates of k are in the reciprocal axes of the conventional cell.", "The remaining notes are on the crystal's structure and ground state.", "The gap in r²SCAN is typically 20 to 30% too narrow, by our tests."], "structure": {"cell": {"a": 10.813, "b": 6.501, "c": 5.125}, "sites": [["Na", "4a", 0, 0, 0], ["Tl", "4c", 0.2177, 0.25, 0.4785], ["Si", "4c", 0.3996, 0.25, 0.9368], ["O", "4c", 0.0411, 0.25, 0.675], ["O", "4c", 0.3932, 0.25, 0.252], ["O", "8d", 0.1713, 0.5548, 0.293]], "relaxed_in": "r²SCAN", "starting_structure": "a guess, made by putting other elements into another crystal's structure, and relaxing or resizing it with learned potentials"}, "values": {"r²SCAN_gap_without_the_coupling_eV": 1.96, "r²SCAN_gap_with_the_coupling_eV": 1.96, "valence_top_at": "near k = (0, 0.46, 0.5)", "conduction_bottom_at": "Γ", "valence_spin_splitting_meV": 0, "valence_spin_splitting_coefficient_α_eV_Å": 0, "conduction_spin_splitting_meV": 0, "conduction_spin_splitting_coefficient_α_eV_Å": 0}, "ground_state": {"method": "r²SCAN", "program": "dft", "energy_above_hull_meV_per_atom": 0, "magnetic_order": "none"}, "notes_on_the_results": {"notes": ["Without the coupling, neither edge is a threefold level that lies clear of the other bands, so no split-off energy is given."]}, "run_times": {"this_property": ["r²SCAN+SOC single point with band energies (28 atoms, 36 k-points, with a search for the band edges over many further k-points): 24 s on 16 vCPUs (Intel Xeon)."]}}